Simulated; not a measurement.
{"formula": "Ba3ZnO4", "space_group": "R-3c", "property": "infrared spectrum", "method": {"name": "r²SCAN, from the harmonic vibrations at Γ and the Born charges", "program": "dft", "known_error": "In our tests of r²SCAN on 200 measured infrared and Raman lines of 41 crystals, half of the frequencies were within 1.6% and nine in ten within 7%, soft ones worst, but no intensity was compared with a measurement."}, "notes": ["By symmetry, the optical modes are 2A1g + 7Eg, seen in Raman spectra alone; 5A2u + 8Eu, seen in infrared spectra alone; and 3A1u + 5A2g, seen in neither.", "Only a few kinds of bond are examined in naming a mode's motion, so it may also stretch others.", "The lines are at their harmonic, transverse frequencies. Stability away from Γ wasn't calculated. Intensities are areas, averaged over directions and for a mole of the formula as it's written. A relative one has the largest as 100, and is null where symmetry forbids the line. Brackets give the direction of the field that is absorbed. Only the main shares of the kinetic energy are given.", "The remaining notes are on the crystal's structure and ground state.", "The gap in r²SCAN is typically 20 to 30% too narrow, by our tests."], "structure": {"cell": {"a": 7.904, "c": 16.534}, "sites": [["Ba", "18e", 0.4118, 0, 0.25], ["Zn", "6a", 0, 0, 0.25], ["O", "6b", 0, 0, 0], ["O", "18e", 0.7624, 0, 0.25]], "relaxed_in": "r²SCAN", "starting_structure": "a calculated one, made by putting other elements into a structure from the Materials Project or the Crystallography Open Database and relaxing it with the learned potential PET-OMat"}, "values": {"infrared_active_lines": 13, "strongest_line_cm-1": 211, "its_intensity_km_per_mol": 1633, "total_intensity_km_per_mol": 4873, "highest_polar_longitudinal_frequency_cm-1": 590, "lines": [{"frequency_cm-1": 60, "symmetry": "Eg", "relative_intensity": null, "raman_active": true, "kinetic_energy": "Ba 99%"}, {"frequency_cm-1": 72, "symmetry": "Eu (⊥ c)", "relative_intensity": 0, "raman_active": false, "kinetic_energy": "Ba 99%"}, {"frequency_cm-1": 75, "symmetry": "Eg", "relative_intensity": null, "raman_active": true, "kinetic_energy": "Ba 100%"}, {"frequency_cm-1": 77, "symmetry": "A2u (∥ c)", "relative_intensity": 12, "raman_active": false, "kinetic_energy": "Ba 66%, Zn 24%"}, {"frequency_cm-1": 85, "symmetry": "A2g", "relative_intensity": null, "raman_active": false, "kinetic_energy": "Zn 51%, Ba 45%"}, {"frequency_cm-1": 88, "symmetry": "A1g", "relative_intensity": null, "raman_active": true, "kinetic_energy": "Ba 100%"}, {"frequency_cm-1": 97, "symmetry": "A2u (∥ c)", "relative_intensity": 0, "raman_active": false, "kinetic_energy": "O 38%, Ba 34%, Zn 27%"}, {"frequency_cm-1": 102, "symmetry": "Eg", "relative_intensity": null, "raman_active": true, "kinetic_energy": "Ba 46%, Zn 41%"}, {"frequency_cm-1": 113, "symmetry": "A1u", "relative_intensity": null, "raman_active": false, "kinetic_energy": "Ba 100%"}, {"frequency_cm-1": 122, "symmetry": "A2g", "relative_intensity": null, "raman_active": false, "kinetic_energy": "Ba 54%, Zn 36%"}, {"frequency_cm-1": 122, "symmetry": "Eu (⊥ c)", "relative_intensity": 14, "raman_active": false, "kinetic_energy": "Ba 72%, Zn 19%"}, {"frequency_cm-1": 133, "symmetry": "Eu (⊥ c)", "relative_intensity": 25, "raman_active": false, "kinetic_energy": "O 82%", "motion": "turns ZnO₃ groups"}, {"frequency_cm-1": 146, "symmetry": "A2u (∥ c)", "relative_intensity": 52, "raman_active": false, "kinetic_energy": "O 81%, Ba 18%"}, {"frequency_cm-1": 160, "symmetry": "A2g", "relative_intensity": null, "raman_active": false, "kinetic_energy": "Ba 91%"}, {"frequency_cm-1": 161, "symmetry": "Eg", "relative_intensity": null, "raman_active": true, "kinetic_energy": "Ba 53%, Zn 28%, O 19%"}, {"frequency_cm-1": 166, "symmetry": "A2u (∥ c)", "relative_intensity": 2, "raman_active": false, "kinetic_energy": "O 72%, Zn 23%", "motion": "turns ZnO₃ groups"}, {"frequency_cm-1": 167, "symmetry": "Eu (⊥ c)", "relative_intensity": 16, "raman_active": false, "kinetic_energy": "Ba 39%, O 36%, Zn 25%"}, {"frequency_cm-1": 211, "symmetry": "Eu (⊥ c)", "relative_intensity": 100, "raman_active": false, "kinetic_energy": "O 83%, Zn 17%"}, {"frequency_cm-1": 213, "symmetry": "A2g", "relative_intensity": null, "raman_active": false, "kinetic_energy": "O 91%", "motion": "turns ZnO₃ groups"}, {"frequency_cm-1": 223, "symmetry": "Eu (⊥ c)", "relative_intensity": 3, "raman_active": false, "kinetic_energy": "O 99%"}, {"frequency_cm-1": 225, "symmetry": "A2u (∥ c)", "relative_intensity": 12, "raman_active": false, "kinetic_energy": "O 87%", "motion": "bends ZnO₃ groups"}, {"frequency_cm-1": 226, "symmetry": "Eg", "relative_intensity": null, "raman_active": true, "kinetic_energy": "O 99%", "motion": "turns ZnO₃ groups"}, {"frequency_cm-1": 247, "symmetry": "A1u", "relative_intensity": null, "raman_active": false, "kinetic_energy": "O 100%"}, {"frequency_cm-1": 253, "symmetry": "A2g", "relative_intensity": null, "raman_active": false, "kinetic_energy": "O 87%", "motion": "bends ZnO₃ groups"}, {"frequency_cm-1": 288, "symmetry": "Eg", "relative_intensity": null, "raman_active": true, "kinetic_energy": "O 89%", "motion": "bends ZnO₃ groups"}, {"frequency_cm-1": 355, "symmetry": "Eu (⊥ c)", "relative_intensity": 10, "raman_active": false, "kinetic_energy": "O 95%"}, {"frequency_cm-1": 526, "symmetry": "Eg", "relative_intensity": null, "raman_active": true, "kinetic_energy": "O 81%, Zn 19%", "motion": "stretches Zn–O antisymmetrically"}, {"frequency_cm-1": 539, "symmetry": "Eu (⊥ c)", "relative_intensity": 52, "raman_active": false, "kinetic_energy": "O 84%, Zn 16%", "motion": "stretches Zn–O antisymmetrically"}, {"frequency_cm-1": 570, "symmetry": "A1g", "relative_intensity": null, "raman_active": true, "kinetic_energy": "O 100%", "motion": "stretches Zn–O symmetrically"}, {"frequency_cm-1": 579, "symmetry": "A1u", "relative_intensity": null, "raman_active": false, "kinetic_energy": "O 100%", "motion": "stretches Zn–O symmetrically"}]}, "ground_state": {"method": "r²SCAN", "program": "dft", "energy_above_hull_meV_per_atom": 27, "magnetic_order": "none"}, "notes_on_the_results": {"notes": ["The Born charges, as means over directions and each element's atoms, are 2.69 for Ba, 1.53 for Zn and −2.40 for O. A line's dipole needn't follow from the mean Born charges, since their principal values run from 0.44 to 2.07 for Zn."]}, "run_times": {"this_property": ["r²SCAN DFPT Γ-point phonons, permittivity and Born charges with their ground state (16 atoms, 4×4×4 k-mesh, further k-points of its own for the field's response): 69 s on 16 vCPUs (AMD EPYC)."]}}